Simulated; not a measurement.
{"formula": "Al2O3", "space_group": "R-3c", "property": "relaxed structure and ground state", "method": {"name": "revPBE", "program": "dft", "in_general": "The crystal is relaxed with density functional theory in a plane-wave PAW code, using revPBE, a GGA functional, with spin. DFT starts from a learned potential's guess (PET-MAD or PET-OMat) where that lies near the starting structure, and from the starting structure too where the guess goes far. A few collinear magnetic orders are tried wherever a moment survives, and the relaxation keeps the starting symmetry unless such an order lowers it. All this is at 0 K, for perfectly ordered crystals, without zero-point energy, spin–orbit coupling, a Hubbard U or long-range dispersion forces."}, "structure": {"cell": {"a": 4.834, "c": 13.201}, "sites": [["Al", "12c", 0, 0, 0.1479], ["O", "18e", 0.3062, 0, 0.25]], "relaxed_in": "revPBE", "starting_structure": "a measured one from the Crystallography Open Database", "before_relaxation": {"space_group": "R-3c", "cell": {"a": 4.758, "c": 12.99}, "sites": [["Al", "12c", 0, 0, 0.1477], ["O", "18e", 0.3062, 0, 0.25]]}}, "values": {"volume_Å3_per_atom": 8.91, "density_g_per_cm3": 3.8, "formation_energy_eV_per_atom": -2.8, "band_gap_eV": 5.73, "least_direct_gap_eV": 5.73, "magnetic_order": "none"}, "measured": ["Measured at 298 K: a = 4.758 Å and c = 12.990 Å (Schreyer et al., Journal of Applied Crystallography, 2014; COD 2300448). The relaxed volume is 4.9% larger. In the measured cell, the relaxed fractional coordinates put every atom within 0.01 Å of its measured place."], "notes_on_the_results": {"notes": ["Relaxed Al₂O₃: space group R-3c, 10 atoms in the primitive cell, 8.91 Å³ per atom, 3.80 g/cm³", "Neighbours: Al has 6 O (3 at 1.88 and 3 at 2.00 Å) [AlO₆ octahedron, angles 80 to 101°]. O has 4 Al (2 at 1.88 and 2 at 2.00 Å). The shortest Al–Al distance is 2.70 Å.", "Formation energy: −2.800 eV per atom, from fcc Al (space group Fm-3m) and O₂ molecules.", "Magnetism: no moments survive from a start with parallel spins.", "Band gap (revPBE): 5.73 eV, direct, at Γ."]}, "run_times": {"this_calculation": ["revPBE single point, 2 runs (10 atoms): 2 s (432 k-points) and 6 s (100 k-points, spin-polarised) on 4 vCPUs (Intel Xeon).", "revPBE relaxation (10 atoms, 100 k-points, 7 steps): 6 s on 4 vCPUs (Intel Xeon).", "revPBE single point with band energies, 2 runs (10 atoms, 100 k-points): 1 s (bands at 11 k-points) and 7 s (bands at 101 k-points) on 4 vCPUs (Intel Xeon).", "Together these used 88 vCPU-seconds."]}}